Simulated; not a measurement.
{"series": "insertion in a surface bond, as the face changes (reaction: AlCH₃(g) + H* → AlH(CH₃)*; crystal: 4H-SiC; cover of the other sites: H)", "what_changes": "the face", "about": "These values are gathered from the members' own records, and the series may have further members that aren't given here. A pair of members is compared in the methods that have both. The methods disagree on it if two put it in opposite orders, each by more than any stated margin, and it's otherwise too close to tell if one is within that margin. Signs are counted likewise. A percentage is null where the mean size is within the margin. Agreement between methods doesn't show that they're right.", "quantities": [{"quantity": "the barrier from the lowest earlier minimum on the surface to the saddle, in eV", "methods_and_checks": ["Plane-wave PAW DFT on slabs in the DFT code, with no zero-point terms. A learned potential proposed the structures, r²SCAN+rVV10 converged them, and any other method is a single point on those. This sort of step hasn't been checked against measurements. Where 17 of our saddles' energies from the gas were set against experiments, mostly for small molecules on silicon and metals, r²SCAN+rVV10 was off by 0.38 eV on average (70% of their mean size), and too low in 16. On the same structures the error was 0.30 eV (55%) in rev-vdW-DF2, 0.28 eV (51%) in RPBE. RPBE has no dispersion term, so can put a state that dispersion binds, as it does a large adsorbed molecule, far too high. The methods' agreement is therefore also counted without it. A value “on a cluster” is a hybrid's on the slab, corrected to the named method on a cluster that is cut from it, and so isn't independent of that hybrid's."], "members": [{"member": "(000-1) with bilayer steps, at a surface Si atom at a step's edge", "r²SCAN+rVV10": 1.15, "CCSD(T) on a cluster": 1.44, "HSE06-D3(BJ)": 1.27, "rev-vdW-DF2": 1.19, "RPBE": 1.28, "ωB97M-V": 1.51}, {"member": "(000-1), at a surface C atom", "r²SCAN+rVV10": 1.6, "CCSD(T) on a cluster": 1.97, "HSE06-D3(BJ)": 1.87, "rev-vdW-DF2": 1.68, "RPBE": 1.89, "ωB97M-V": 2.09}, {"member": "(0001) with bilayer steps, at a surface C atom at a step's edge", "note": "Its own record lists a doubt.", "r²SCAN+rVV10": 1.16, "CCSD(T) on a cluster": 1.59, "HSE06-D3(BJ)": 1.37, "rev-vdW-DF2": 1.21, "RPBE": 1.23, "ωB97M-V": 1.66}, {"member": "(0001), at a surface Si atom", "r²SCAN+rVV10": 0.42, "CCSD(T) on a cluster": 0.7, "HSE06-D3(BJ)": 0.52, "rev-vdW-DF2": 0.49, "RPBE": 0.63, "ωB97M-V": 0.72}], "agreement": {"margin": 0.03, "all methods but CCSD(T) on a cluster and RPBE": {"on_each_member's_sign": {"agree": 4, "disagree": 0}, "on_each_pair's_order": {"agree": 5, "disagree": 0, "too_close_to_tell": 1}}, "all methods": {"on_each_member's_sign": {"agree": 4, "disagree": 0}, "on_each_pair's_order": {"agree": 5, "disagree": 1}}, "HSE06-D3(BJ) against r²SCAN+rVV10": {"on_each_member's_sign": {"agree": 4, "disagree": 0}, "on_each_pair's_order": {"agree": 5, "disagree": 0, "too_close_to_tell": 1}, "mean_difference": 0.175, "mean_absolute_difference_as_percent_of_the_mean_size": 16.2, "mean_absolute_difference_in_changes_between_members_as_percent_of_their_mean_size": 16.9}, "rev-vdW-DF2 against r²SCAN+rVV10": {"on_each_member's_sign": {"agree": 4, "disagree": 0}, "on_each_pair's_order": {"agree": 5, "disagree": 0, "too_close_to_tell": 1}, "mean_difference": 0.06, "mean_absolute_difference_as_percent_of_the_mean_size": 5.5, "mean_absolute_difference_in_changes_between_members_as_percent_of_their_mean_size": 3.9}, "ωB97M-V against r²SCAN+rVV10": {"on_each_member's_sign": {"agree": 4, "disagree": 0}, "on_each_pair's_order": {"agree": 5, "disagree": 0, "too_close_to_tell": 1}, "mean_difference": 0.412, "mean_absolute_difference_as_percent_of_the_mean_size": 38.1, "mean_absolute_difference_in_changes_between_members_as_percent_of_their_mean_size": 20.6}, "CCSD(T) on a cluster against r²SCAN+rVV10": {"on_each_member's_sign": {"agree": 4, "disagree": 0}, "on_each_pair's_order": {"agree": 5, "disagree": 0, "too_close_to_tell": 1}, "mean_difference": 0.343, "mean_absolute_difference_as_percent_of_the_mean_size": 31.6, "mean_absolute_difference_in_changes_between_members_as_percent_of_their_mean_size": 14.9}, "RPBE against r²SCAN+rVV10": {"on_each_member's_sign": {"agree": 4, "disagree": 0}, "on_each_pair's_order": {"agree": 5, "disagree": 0, "too_close_to_tell": 1}, "mean_difference": 0.175, "mean_absolute_difference_as_percent_of_the_mean_size": 16.2, "mean_absolute_difference_in_changes_between_members_as_percent_of_their_mean_size": 20.8}}}, {"quantity": "the largest rise on the whole way from the reactants to the products, any desorption included, in eV", "methods_and_checks": ["Plane-wave PAW DFT on slabs in the DFT code, with no zero-point terms. A learned potential proposed the structures, r²SCAN+rVV10 converged them, and any other method is a single point on those. This sort of step hasn't been checked against measurements. Where 17 of our saddles' energies from the gas were set against experiments, mostly for small molecules on silicon and metals, r²SCAN+rVV10 was off by 0.38 eV on average (70% of their mean size), and too low in 16. On the same structures the error was 0.30 eV (55%) in rev-vdW-DF2, 0.28 eV (51%) in RPBE. RPBE has no dispersion term, so can put a state that dispersion binds, as it does a large adsorbed molecule, far too high. The methods' agreement is therefore also counted without it. A value “on a cluster” is a hybrid's on the slab, corrected to the named method on a cluster that is cut from it, and so isn't independent of that hybrid's."], "members": [{"member": "(000-1) with bilayer steps, at a surface Si atom at a step's edge", "r²SCAN+rVV10": 1.15, "CCSD(T) on a cluster": 1.44, "HSE06-D3(BJ)": 1.27, "rev-vdW-DF2": 1.19, "RPBE": 1.28, "ωB97M-V": 1.51}, {"member": "(000-1), at a surface C atom", "r²SCAN+rVV10": 1.6, "CCSD(T) on a cluster": 1.97, "HSE06-D3(BJ)": 1.87, "rev-vdW-DF2": 1.68, "RPBE": 2.02, "ωB97M-V": 2.09}, {"member": "(0001) with bilayer steps, at a surface C atom at a step's edge", "note": "Its own record lists a doubt.", "r²SCAN+rVV10": 1.16, "CCSD(T) on a cluster": 1.59, "HSE06-D3(BJ)": 1.37, "rev-vdW-DF2": 1.21, "RPBE": 1.26, "ωB97M-V": 1.66}, {"member": "(0001), at a surface Si atom", "r²SCAN+rVV10": 0.42, "CCSD(T) on a cluster": 0.7, "HSE06-D3(BJ)": 0.52, "rev-vdW-DF2": 0.49, "RPBE": 0.73, "ωB97M-V": 0.72}], "agreement": {"margin": 0.03, "all methods but CCSD(T) on a cluster and RPBE": {"on_each_member's_sign": {"agree": 4, "disagree": 0}, "on_each_pair's_order": {"agree": 5, "disagree": 0, "too_close_to_tell": 1}}, "all methods": {"on_each_member's_sign": {"agree": 4, "disagree": 0}, "on_each_pair's_order": {"agree": 5, "disagree": 0, "too_close_to_tell": 1}}, "HSE06-D3(BJ) against r²SCAN+rVV10": {"on_each_member's_sign": {"agree": 4, "disagree": 0}, "on_each_pair's_order": {"agree": 5, "disagree": 0, "too_close_to_tell": 1}, "mean_difference": 0.175, "mean_absolute_difference_as_percent_of_the_mean_size": 16.2, "mean_absolute_difference_in_changes_between_members_as_percent_of_their_mean_size": 16.9}, "rev-vdW-DF2 against r²SCAN+rVV10": {"on_each_member's_sign": {"agree": 4, "disagree": 0}, "on_each_pair's_order": {"agree": 5, "disagree": 0, "too_close_to_tell": 1}, "mean_difference": 0.06, "mean_absolute_difference_as_percent_of_the_mean_size": 5.5, "mean_absolute_difference_in_changes_between_members_as_percent_of_their_mean_size": 3.9}, "ωB97M-V against r²SCAN+rVV10": {"on_each_member's_sign": {"agree": 4, "disagree": 0}, "on_each_pair's_order": {"agree": 5, "disagree": 0, "too_close_to_tell": 1}, "mean_difference": 0.412, "mean_absolute_difference_as_percent_of_the_mean_size": 38.1, "mean_absolute_difference_in_changes_between_members_as_percent_of_their_mean_size": 20.6}, "CCSD(T) on a cluster against r²SCAN+rVV10": {"on_each_member's_sign": {"agree": 4, "disagree": 0}, "on_each_pair's_order": {"agree": 5, "disagree": 0, "too_close_to_tell": 1}, "mean_difference": 0.343, "mean_absolute_difference_as_percent_of_the_mean_size": 31.6, "mean_absolute_difference_in_changes_between_members_as_percent_of_their_mean_size": 14.9}, "RPBE against r²SCAN+rVV10": {"on_each_member's_sign": {"agree": 4, "disagree": 0}, "on_each_pair's_order": {"agree": 5, "disagree": 0, "too_close_to_tell": 1}, "mean_difference": 0.24, "mean_absolute_difference_as_percent_of_the_mean_size": 22.2, "mean_absolute_difference_in_changes_between_members_as_percent_of_their_mean_size": 32.1}}}, {"quantity": "the saddle's energy from the gas, in eV", "methods_and_checks": ["Plane-wave PAW DFT on slabs in the DFT code, with no zero-point terms. A learned potential proposed the structures, r²SCAN+rVV10 converged them, and any other method is a single point on those. This sort of step hasn't been checked against measurements. Where 17 of our saddles' energies from the gas were set against experiments, mostly for small molecules on silicon and metals, r²SCAN+rVV10 was off by 0.38 eV on average (70% of their mean size), and too low in 16. On the same structures the error was 0.30 eV (55%) in rev-vdW-DF2, 0.28 eV (51%) in RPBE. RPBE has no dispersion term, so can put a state that dispersion binds, as it does a large adsorbed molecule, far too high. The methods' agreement is therefore also counted without it. A value “on a cluster” is a hybrid's on the slab, corrected to the named method on a cluster that is cut from it, and so isn't independent of that hybrid's."], "members": [{"member": "(000-1) with bilayer steps, at a surface Si atom at a step's edge", "r²SCAN+rVV10": 0.66, "CCSD(T) on a cluster": 1.02, "HSE06-D3(BJ)": 0.61, "rev-vdW-DF2": 0.76, "RPBE": 1.31, "ωB97M-V": 1.06}, {"member": "(000-1), at a surface C atom", "r²SCAN+rVV10": 1.35, "CCSD(T) on a cluster": 1.69, "HSE06-D3(BJ)": 1.43, "rev-vdW-DF2": 1.43, "RPBE": 2.02, "ωB97M-V": 1.8}, {"member": "(0001) with bilayer steps, at a surface C atom at a step's edge", "note": "Its own record lists a doubt.", "r²SCAN+rVV10": 0.84, "CCSD(T) on a cluster": 1.36, "HSE06-D3(BJ)": 0.89, "rev-vdW-DF2": 0.93, "RPBE": 1.26, "ωB97M-V": 1.38}, {"member": "(0001), at a surface Si atom", "r²SCAN+rVV10": 0.19, "CCSD(T) on a cluster": 0.46, "HSE06-D3(BJ)": 0.1, "rev-vdW-DF2": 0.25, "RPBE": 0.73, "ωB97M-V": 0.47}], "agreement": {"margin": 0.03, "all methods but CCSD(T) on a cluster and RPBE": {"on_each_member's_sign": {"agree": 4, "disagree": 0}, "on_each_pair's_order": {"agree": 6, "disagree": 0}}, "all methods": {"on_each_member's_sign": {"agree": 4, "disagree": 0}, "on_each_pair's_order": {"agree": 5, "disagree": 1}}, "HSE06-D3(BJ) against r²SCAN+rVV10": {"on_each_member's_sign": {"agree": 4, "disagree": 0}, "on_each_pair's_order": {"agree": 6, "disagree": 0}, "mean_difference": -0.0025, "mean_absolute_difference_as_percent_of_the_mean_size": 8.9, "mean_absolute_difference_in_changes_between_members_as_percent_of_their_mean_size": 16.7}, "rev-vdW-DF2 against r²SCAN+rVV10": {"on_each_member's_sign": {"agree": 4, "disagree": 0}, "on_each_pair's_order": {"agree": 6, "disagree": 0}, "mean_difference": 0.0825, "mean_absolute_difference_as_percent_of_the_mean_size": 10.9, "mean_absolute_difference_in_changes_between_members_as_percent_of_their_mean_size": 3.6}, "ωB97M-V against r²SCAN+rVV10": {"on_each_member's_sign": {"agree": 4, "disagree": 0}, "on_each_pair's_order": {"agree": 6, "disagree": 0}, "mean_difference": 0.417, "mean_absolute_difference_as_percent_of_the_mean_size": 54.9, "mean_absolute_difference_in_changes_between_members_as_percent_of_their_mean_size": 22.7}, "CCSD(T) on a cluster against r²SCAN+rVV10": {"on_each_member's_sign": {"agree": 4, "disagree": 0}, "on_each_pair's_order": {"agree": 6, "disagree": 0}, "mean_difference": 0.372, "mean_absolute_difference_as_percent_of_the_mean_size": 49.0, "mean_absolute_difference_in_changes_between_members_as_percent_of_their_mean_size": 21.0}, "RPBE against r²SCAN+rVV10": {"on_each_member's_sign": {"agree": 4, "disagree": 0}, "on_each_pair's_order": {"agree": 5, "disagree": 1}, "mean_difference": 0.57, "mean_absolute_difference_as_percent_of_the_mean_size": 75.0, "mean_absolute_difference_in_changes_between_members_as_percent_of_their_mean_size": 23.5}}}, {"quantity": "the adsorption energy, in eV", "methods_and_checks": ["Plane-wave PAW DFT on slabs in the DFT code, with no zero-point terms. A learned potential proposed the structures, r²SCAN+rVV10 converged them, and any other method is a single point on those. This sort of step hasn't been checked against measurements. Where 17 of our saddles' energies from the gas were set against experiments, mostly for small molecules on silicon and metals, r²SCAN+rVV10 was off by 0.38 eV on average (70% of their mean size), and too low in 16. On the same structures the error was 0.30 eV (55%) in rev-vdW-DF2, 0.28 eV (51%) in RPBE. RPBE has no dispersion term, so can put a state that dispersion binds, as it does a large adsorbed molecule, far too high. The methods' agreement is therefore also counted without it. A value “on a cluster” is a hybrid's on the slab, corrected to the named method on a cluster that is cut from it, and so isn't independent of that hybrid's."], "members": [{"member": "(000-1) with bilayer steps, at a surface Si atom at a step's edge", "r²SCAN+rVV10": -0.49, "CCSD(T) on a cluster": -0.42, "HSE06-D3(BJ)": -0.66, "rev-vdW-DF2": -0.43, "RPBE": 0.03, "ωB97M-V": -0.44}, {"member": "(000-1), at a surface C atom", "r²SCAN+rVV10": -0.26, "CCSD(T) on a cluster": -0.28, "HSE06-D3(BJ)": -0.44, "rev-vdW-DF2": -0.26, "RPBE": 0.12, "ωB97M-V": -0.29}, {"member": "(0001) with bilayer steps, at a surface C atom at a step's edge", "note": "Its own record lists a doubt.", "r²SCAN+rVV10": -0.32, "CCSD(T) on a cluster": -0.23, "HSE06-D3(BJ)": -0.48, "rev-vdW-DF2": -0.28, "RPBE": 0.04, "ωB97M-V": -0.28}, {"member": "(0001), at a surface Si atom", "r²SCAN+rVV10": -0.23, "CCSD(T) on a cluster": -0.24, "HSE06-D3(BJ)": -0.42, "rev-vdW-DF2": -0.23, "RPBE": 0.1, "ωB97M-V": -0.25}], "agreement": {"margin": 0.03, "all methods but CCSD(T) on a cluster and RPBE": {"on_each_member's_sign": {"agree": 4, "disagree": 0}, "on_each_pair's_order": {"agree": 3, "disagree": 0, "too_close_to_tell": 3}}, "all methods": {"on_each_member's_sign": {"agree": 0, "disagree": 3, "too_close_to_tell": 1}, "on_each_pair's_order": {"agree": 2, "disagree": 1, "too_close_to_tell": 3}}, "HSE06-D3(BJ) against r²SCAN+rVV10": {"on_each_member's_sign": {"agree": 4, "disagree": 0}, "on_each_pair's_order": {"agree": 5, "disagree": 0, "too_close_to_tell": 1}, "mean_difference": -0.175, "mean_absolute_difference_as_percent_of_the_mean_size": 53.8, "mean_absolute_difference_in_changes_between_members_as_percent_of_their_mean_size": 11.9}, "rev-vdW-DF2 against r²SCAN+rVV10": {"on_each_member's_sign": {"agree": 4, "disagree": 0}, "on_each_pair's_order": {"agree": 4, "disagree": 0, "too_close_to_tell": 2}, "mean_difference": 0.025, "mean_absolute_difference_as_percent_of_the_mean_size": 7.7, "mean_absolute_difference_in_changes_between_members_as_percent_of_their_mean_size": 26.2}, "ωB97M-V against r²SCAN+rVV10": {"on_each_member's_sign": {"agree": 4, "disagree": 0}, "on_each_pair's_order": {"agree": 3, "disagree": 0, "too_close_to_tell": 3}, "mean_difference": 0.01, "mean_absolute_difference_as_percent_of_the_mean_size": 10.8, "mean_absolute_difference_in_changes_between_members_as_percent_of_their_mean_size": 35.7}, "CCSD(T) on a cluster against r²SCAN+rVV10": {"on_each_member's_sign": {"agree": 4, "disagree": 0}, "on_each_pair's_order": {"agree": 3, "disagree": 1, "too_close_to_tell": 2}, "mean_difference": 0.0325, "mean_absolute_difference_as_percent_of_the_mean_size": 14.6, "mean_absolute_difference_in_changes_between_members_as_percent_of_their_mean_size": 48.8}, "RPBE against r²SCAN+rVV10": {"on_each_member's_sign": {"agree": 0, "disagree": 3, "too_close_to_tell": 1}, "on_each_pair's_order": {"agree": 4, "disagree": 0, "too_close_to_tell": 2}, "mean_difference": 0.398, "mean_absolute_difference_as_percent_of_the_mean_size": 122.3, "mean_absolute_difference_in_changes_between_members_as_percent_of_their_mean_size": 70.2}}}, {"quantity": "the reaction energy, in eV", "methods_and_checks": ["Plane-wave PAW DFT on slabs in the DFT code, with no zero-point terms. A learned potential proposed the structures, r²SCAN+rVV10 converged them, and any other method is a single point on those. This sort of step hasn't been checked against measurements. Where 17 of our saddles' energies from the gas were set against experiments, mostly for small molecules on silicon and metals, r²SCAN+rVV10 was off by 0.38 eV on average (70% of their mean size), and too low in 16. On the same structures the error was 0.30 eV (55%) in rev-vdW-DF2, 0.28 eV (51%) in RPBE. RPBE has no dispersion term, so can put a state that dispersion binds, as it does a large adsorbed molecule, far too high. The methods' agreement is therefore also counted without it. A value “on a cluster” is a hybrid's on the slab, corrected to the named method on a cluster that is cut from it, and so isn't independent of that hybrid's."], "members": [{"member": "(000-1) with bilayer steps, at a surface Si atom at a step's edge", "r²SCAN+rVV10": -1.29, "CCSD(T) on a cluster": -1.12, "HSE06-D3(BJ)": -1.38, "rev-vdW-DF2": -1.08, "RPBE": -0.56, "ωB97M-V": -1.04}, {"member": "(000-1), at a surface C atom", "r²SCAN+rVV10": -1.88, "CCSD(T) on a cluster": -1.71, "HSE06-D3(BJ)": -1.87, "rev-vdW-DF2": -1.58, "RPBE": -1.05, "ωB97M-V": -1.69}, {"member": "(0001) with bilayer steps, at a surface C atom at a step's edge", "note": "Its own record lists a doubt.", "r²SCAN+rVV10": -1.9, "HSE06-D3(BJ)": -1.91, "rev-vdW-DF2": -1.59, "RPBE": -1.02, "ωB97M-V": -1.69}, {"member": "(0001), at a surface Si atom", "r²SCAN+rVV10": -1.43, "CCSD(T) on a cluster": -1.28, "HSE06-D3(BJ)": -1.49, "rev-vdW-DF2": -1.21, "RPBE": -0.8, "ωB97M-V": -1.21}], "agreement": {"margin": 0.03, "all methods but CCSD(T) on a cluster and RPBE": {"on_each_member's_sign": {"agree": 4, "disagree": 0}, "on_each_pair's_order": {"agree": 5, "disagree": 0, "too_close_to_tell": 1}}, "all methods": {"on_each_member's_sign": {"agree": 4, "disagree": 0}, "on_each_pair's_order": {"agree": 5, "disagree": 0, "too_close_to_tell": 1}}, "HSE06-D3(BJ) against r²SCAN+rVV10": {"on_each_member's_sign": {"agree": 4, "disagree": 0}, "on_each_pair's_order": {"agree": 5, "disagree": 0, "too_close_to_tell": 1}, "mean_difference": -0.0375, "mean_absolute_difference_as_percent_of_the_mean_size": 2.6, "mean_absolute_difference_in_changes_between_members_as_percent_of_their_mean_size": 15.4}, "rev-vdW-DF2 against r²SCAN+rVV10": {"on_each_member's_sign": {"agree": 4, "disagree": 0}, "on_each_pair's_order": {"agree": 5, "disagree": 0, "too_close_to_tell": 1}, "mean_difference": 0.26, "mean_absolute_difference_as_percent_of_the_mean_size": 16.0, "mean_absolute_difference_in_changes_between_members_as_percent_of_their_mean_size": 16.7}, "ωB97M-V against r²SCAN+rVV10": {"on_each_member's_sign": {"agree": 4, "disagree": 0}, "on_each_pair's_order": {"agree": 5, "disagree": 0, "too_close_to_tell": 1}, "mean_difference": 0.217, "mean_absolute_difference_as_percent_of_the_mean_size": 13.4, "mean_absolute_difference_in_changes_between_members_as_percent_of_their_mean_size": 8.3}, "RPBE against r²SCAN+rVV10": {"on_each_member's_sign": {"agree": 4, "disagree": 0}, "on_each_pair's_order": {"agree": 5, "disagree": 0, "too_close_to_tell": 1}, "mean_difference": 0.767, "mean_absolute_difference_as_percent_of_the_mean_size": 47.2, "mean_absolute_difference_in_changes_between_members_as_percent_of_their_mean_size": 37.3}, "CCSD(T) on a cluster against r²SCAN+rVV10": {"on_each_member's_sign": {"agree": 3, "disagree": 0}, "on_each_pair's_order": {"agree": 3, "disagree": 0}, "mean_difference": 0.163, "mean_absolute_difference_as_percent_of_the_mean_size": 10.7, "mean_absolute_difference_in_changes_between_members_as_percent_of_their_mean_size": 3.4}}}]}